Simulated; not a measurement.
{"series": "Mg in conducting carbides, on a metal's site", "what_changes": "the host", "about": "These values are gathered from the members' own records, and the series may have further members that aren't given here. A pair of members is compared in the methods that have both. The methods disagree on it if two put it in opposite orders, each by more than any stated margin, and it's otherwise too close to tell if one is within that margin. Signs are counted likewise. A percentage is null where the mean size is within the margin. Agreement between methods doesn't show that they're right.", "quantities": [{"quantity": "the solution energy from the guest's element, with the replaced atom going to its own pure element, in eV", "methods_and_checks": [{"for": ["TiC (Ti site)", "Ti₂AlC (Al site)", "Ti₂AlC (Ti site)", "Ti₃SiC₂ (Ti site)", "V₂AlC (Al site)", "V₂AlC (V site)", "ZrC (Zr site)", "NbC (Nb site)", "Mo₂C (Mo site)", "hexagonal MoC (Mo site)", "HfC (Hf site)", "TaC (Ta site)", "Ta₂AlC (Al site)", "Ta₂AlC (Ta site)", "Ta₂C (Ta site)", "WC (W site)", "W₂C (W site)"], "about": "Calculated in the DFT code at 0 K, at r²SCAN's structures, which began from a learned potential's search. The other methods are single points. These solution energies haven't been checked against measurements."}, {"for": ["VC (V site)"], "about": "The other methods are single points. These solution energies haven't been checked against measurements."}], "members": [{"member": "TiC (Ti site)", "r²SCAN": 4.67, "PBEsol": 4.84, "RPBE": 4.48, "optB86b-vdW": 4.6}, {"member": "Ti₂AlC (Al site)", "r²SCAN": 1.23, "PBEsol": 1.23, "RPBE": 1.16, "optB86b-vdW": 1.24}, {"member": "Ti₂AlC (Ti site)", "r²SCAN": 2.51, "PBEsol": 2.62, "RPBE": 2.43, "optB86b-vdW": 2.47}, {"member": "Ti₃SiC₂ (Ti site)", "r²SCAN": 2.74, "PBEsol": 2.94, "RPBE": 2.66, "optB86b-vdW": 2.74}, {"member": "VC (V site)"}, {"member": "V₂AlC (Al site)", "r²SCAN": 1.18, "PBEsol": 1.15, "RPBE": 1.09, "optB86b-vdW": 1.13}, {"member": "V₂AlC (V site)", "r²SCAN": 2.08, "RPBE": 2.08}, {"member": "ZrC (Zr site)", "r²SCAN": 4.63, "PBEsol": 4.69, "RPBE": 4.4, "optB86b-vdW": 4.53}, {"member": "NbC (Nb site)", "note": "Its own record lists a doubt.", "r²SCAN": 1.65, "PBEsol": 2.05, "RPBE": 1.81, "optB86b-vdW": 1.83}, {"member": "Mo₂C (Mo site)", "r²SCAN": 0.58, "PBEsol": 0.88, "RPBE": 0.75, "optB86b-vdW": 0.75}, {"member": "hexagonal MoC (Mo site)", "r²SCAN": 3.52, "PBEsol": 3.72, "RPBE": 3.44, "optB86b-vdW": 3.51}, {"member": "HfC (Hf site)", "r²SCAN": 4.66, "PBEsol": 4.75, "RPBE": 4.42, "optB86b-vdW": 4.56}, {"member": "TaC (Ta site)", "r²SCAN": 1.13, "PBEsol": 1.6, "RPBE": 1.32, "optB86b-vdW": 1.36}, {"member": "Ta₂AlC (Al site)", "r²SCAN": 0.91, "PBEsol": 0.94, "RPBE": 0.88, "optB86b-vdW": 0.92}, {"member": "Ta₂AlC (Ta site)", "r²SCAN": 1.5, "PBEsol": 1.69, "RPBE": 1.51, "optB86b-vdW": 1.54}, {"member": "Ta₂C (Ta site)", "r²SCAN": 2.27, "PBEsol": 2.51, "RPBE": 2.33, "optB86b-vdW": 2.36}, {"member": "WC (W site)", "note": "Its own record lists a doubt.", "r²SCAN": 4.07, "PBEsol": 4.22, "RPBE": 3.94, "optB86b-vdW": 4.0}, {"member": "W₂C (W site)", "r²SCAN": -0.01, "PBEsol": 0.32, "RPBE": 0.2, "optB86b-vdW": 0.19}]}, {"quantity": "the migration barrier of the guest and a vacancy as a pair, along the easiest direction, in eV", "methods_and_checks": [{"for": ["Ti₂AlC (Al site)", "V₂AlC (Al site)", "ZrC (Zr site)", "NbC (Nb site)", "Mo₂C (Mo site)", "hexagonal MoC (Mo site)", "HfC (Hf site)", "Ta₂AlC (Al site)", "Ta₂C (Ta site)", "WC (W site)", "W₂C (W site)"], "about": "Calculated in the DFT code at 0 K, at r²SCAN's structures, which began from a learned potential's search. The other methods are single points. In compounds, activation energies were on average 51% off the measured ones, and 9 of 10 were too high. That misses our mark for the values."}, {"for": ["VC (V site)"], "about": "The other methods are single points. In compounds, activation energies were on average 51% off the measured ones, and 9 of 10 were too high. That misses our mark for the values."}], "members": [{"member": "Ti₂AlC (Al site)", "r²SCAN": 0.88, "PBEsol": 0.84, "RPBE": 0.8, "optB86b-vdW": 0.8}, {"member": "VC (V site)"}, {"member": "V₂AlC (Al site)", "r²SCAN": 0.92, "PBEsol": 0.85, "RPBE": 0.8, "optB86b-vdW": 0.82}, {"member": "ZrC (Zr site)", "note": "Its own record lists a doubt.", "r²SCAN": 4.0, "PBEsol": 4.66, "RPBE": 3.99, "optB86b-vdW": 4.11}, {"member": "NbC (Nb site)", "note": "Its own record lists a doubt.", "r²SCAN": 4.95, "PBEsol": 5.25, "RPBE": 4.83, "optB86b-vdW": 5.08}, {"member": "Mo₂C (Mo site)", "r²SCAN": 2.79, "PBEsol": 3.01, "RPBE": 2.79, "optB86b-vdW": 2.83}, {"member": "hexagonal MoC (Mo site)", "r²SCAN": 2.9, "PBEsol": 3.04, "RPBE": 2.92, "optB86b-vdW": 2.91}, {"member": "HfC (Hf site)", "note": "Its own record lists a doubt.", "r²SCAN": 5.04, "PBEsol": 5.05, "RPBE": 4.78, "optB86b-vdW": 4.89}, {"member": "Ta₂AlC (Al site)", "r²SCAN": 0.87, "PBEsol": 0.82, "RPBE": 0.8, "optB86b-vdW": 0.81}, {"member": "Ta₂C (Ta site)", "r²SCAN": 3.76, "PBEsol": 3.77, "RPBE": 3.65, "optB86b-vdW": 3.59}, {"member": "WC (W site)", "note": "Its own record lists a doubt.", "r²SCAN": 3.5, "PBEsol": 3.45, "RPBE": 3.37, "optB86b-vdW": 3.37}, {"member": "W₂C (W site)", "r²SCAN": 3.19, "PBEsol": 3.23, "RPBE": 3.19, "optB86b-vdW": 3.09}]}, {"quantity": "the activation energy at a fixed concentration of vacancies, in eV", "methods_and_checks": [{"for": ["Ti₂AlC (Al site)", "V₂AlC (Al site)", "ZrC (Zr site)", "NbC (Nb site)", "Mo₂C (Mo site)", "hexagonal MoC (Mo site)", "HfC (Hf site)", "Ta₂AlC (Al site)", "Ta₂C (Ta site)", "WC (W site)", "W₂C (W site)"], "about": "Calculated in the DFT code at 0 K, at r²SCAN's structures, which began from a learned potential's search. The other methods are single points. In compounds, activation energies were on average 51% off the measured ones, and 9 of 10 were too high. That misses our mark for the values."}, {"for": ["VC (V site)"], "about": "The other methods are single points. In compounds, activation energies were on average 51% off the measured ones, and 9 of 10 were too high. That misses our mark for the values."}], "members": [{"member": "Ti₂AlC (Al site)", "r²SCAN": 0.87, "PBEsol": 0.82, "RPBE": 0.79, "optB86b-vdW": 0.79}, {"member": "VC (V site)"}, {"member": "V₂AlC (Al site)", "r²SCAN": 0.96, "PBEsol": 0.89, "RPBE": 0.84, "optB86b-vdW": 0.86}, {"member": "ZrC (Zr site)", "note": "Its own record lists a doubt.", "r²SCAN": 2.29, "RPBE": 2.35}, {"member": "NbC (Nb site)", "note": "Its own record lists a doubt.", "r²SCAN": 5.04, "PBEsol": 5.34, "RPBE": 4.92, "optB86b-vdW": 5.18}, {"member": "Mo₂C (Mo site)", "PBEsol": 2.75, "optB86b-vdW": 2.6}, {"member": "hexagonal MoC (Mo site)", "r²SCAN": 2.4, "PBEsol": 2.48, "RPBE": 2.35, "optB86b-vdW": 2.4}, {"member": "HfC (Hf site)", "note": "Its own record lists a doubt.", "r²SCAN": 3.45, "RPBE": 3.28, "optB86b-vdW": 3.37}, {"member": "Ta₂AlC (Al site)", "r²SCAN": 0.94, "PBEsol": 0.87, "RPBE": 0.85, "optB86b-vdW": 0.87}, {"member": "Ta₂C (Ta site)", "r²SCAN": 3.01, "PBEsol": 2.9, "RPBE": 2.84, "optB86b-vdW": 2.78}, {"member": "WC (W site)", "note": "Its own record lists a doubt.", "r²SCAN": 2.79, "PBEsol": 2.79, "RPBE": 2.71, "optB86b-vdW": 2.71}, {"member": "W₂C (W site)", "r²SCAN": 3.11, "PBEsol": 3.17, "RPBE": 3.13, "optB86b-vdW": 3.03}]}, {"quantity": "the binding energy of the lowest pair of the guest and a vacancy, positive where they attract, in eV", "methods_and_checks": [{"for": ["Ti₂AlC (Al site)", "V₂AlC (Al site)", "ZrC (Zr site)", "NbC (Nb site)", "Mo₂C (Mo site)", "hexagonal MoC (Mo site)", "HfC (Hf site)", "Ta₂AlC (Al site)", "Ta₂C (Ta site)", "WC (W site)", "W₂C (W site)"], "about": "Calculated in the DFT code at 0 K, at r²SCAN's structures, which began from a learned potential's search. The other methods are single points. In compounds, activation energies were on average 51% off the measured ones, and 9 of 10 were too high. That misses our mark for the values."}, {"for": ["VC (V site)"], "about": "The other methods are single points. In compounds, activation energies were on average 51% off the measured ones, and 9 of 10 were too high. That misses our mark for the values."}], "members": [{"member": "Ti₂AlC (Al site)", "r²SCAN": 0.01, "PBEsol": 0.02, "RPBE": 0.02, "optB86b-vdW": 0.02}, {"member": "VC (V site)"}, {"member": "V₂AlC (Al site)", "r²SCAN": -0.05, "PBEsol": -0.04, "RPBE": -0.04, "optB86b-vdW": -0.04}, {"member": "ZrC (Zr site)", "note": "Its own record lists a doubt.", "r²SCAN": 1.72, "RPBE": 1.64}, {"member": "NbC (Nb site)", "note": "Its own record lists a doubt.", "r²SCAN": -0.09, "PBEsol": -0.09, "RPBE": -0.09, "optB86b-vdW": -0.09}, {"member": "Mo₂C (Mo site)", "r²SCAN": 0.22, "PBEsol": 0.25, "RPBE": 0.22, "optB86b-vdW": 0.24}, {"member": "hexagonal MoC (Mo site)", "r²SCAN": 0.51, "PBEsol": 0.56, "RPBE": 0.57, "optB86b-vdW": 0.52}, {"member": "HfC (Hf site)", "note": "Its own record lists a doubt.", "r²SCAN": 1.59, "PBEsol": 1.59, "RPBE": 1.5, "optB86b-vdW": 1.52}, {"member": "Ta₂AlC (Al site)", "r²SCAN": -0.07, "PBEsol": -0.05, "RPBE": -0.05, "optB86b-vdW": -0.06}, {"member": "Ta₂C (Ta site)", "r²SCAN": 0.74, "PBEsol": 0.88, "RPBE": 0.81, "optB86b-vdW": 0.81}, {"member": "WC (W site)", "note": "Its own record lists a doubt.", "r²SCAN": 0.71, "PBEsol": 0.66, "RPBE": 0.65, "optB86b-vdW": 0.66}, {"member": "W₂C (W site)", "r²SCAN": 0.08, "PBEsol": 0.06, "RPBE": 0.06, "optB86b-vdW": 0.06}]}]}